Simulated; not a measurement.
{"formula": "Zr6Pb2O", "space_group": "P4/mnc", "property": "relaxed structure and formation energy", "method": {"name": "r²SCAN", "program": "dft", "known_error": "On alloys and other crystals with few anions or none in our tests, it missed measured formation enthalpies by 0.05 eV per atom and volumes by 1.5% on average. Its competing phases and elements may have used any of our builds. Put on one zero, their energies agreed within 0.13 meV per atom in nine of ten, but about one magnetic run in fifty ended in another state."}, "notes": ["The values with spin–orbit coupling rest on a further run, with no atom moved. All the others leave it out.", "The hull is built from a list of measured and predicted phases of these elements, in the same method. Most of those were relaxed by a learned potential and then loosely by DFT, which in a few left the potential's cell as it was.", "In our tests the cohesive energies of 22 transition metals missed by 0.4 eV per atom on average, and a compound carries its elements' errors in proportion.", "Without spin–orbit coupling, which lowers free atoms of Tl, Pb, Bi and Po, the cohesive energy is too high.", "The states at the Fermi level are averaged over about 0.1 eV.", "A label such as Zr1 counts that element's sites, in the structure's order.", "The formation energy is relative to ω-Zr (lower in r²SCAN than its usual form), fcc Pb and O₂ molecules.", "Our list of phases has no other structure of this formula, so none was compared."], "structure": {"cell": {"a": 6.163, "c": 9.726}, "sites": [["Zr", "4e", 0, 0, 0.2497], ["Zr", "8h", 0.2261, 0.2869, 0], ["Pb", "4d", 0, 0.5, 0.25], ["O", "2a", 0, 0, 0]], "relaxed_in": "r²SCAN", "before_relaxation": {"source": "a calculated one from the Alexandria database", "space_group": "P4/mnc", "cell": {"a": 6.22, "c": 9.704}, "sites": [["Zr", "4e", 0, 0, 0.2509], ["Zr", "8h", 0.2305, 0.2826, 0], ["Pb", "4d", 0, 0.5, 0.25], ["O", "2a", 0, 0, 0]]}}, "values": {"formation_energy_eV_per_atom": -0.77, "energy_above_hull_meV_per_atom": 124, "cohesive_energy_eV_per_atom": 5.51, "band_gap_eV": 0.0, "states_at_fermi_level_per_eV_per_atom": 0.56, "unenhanced_sommerfeld_coefficient_mJ_per_K2_per_mol_of_atoms": 1.32, "density_g_per_cm3": 8.79, "volume_Å3_per_atom": 20.52, "magnetic_order": "none", "formation_energy_with_spin_orbit_eV_per_atom": -0.774, "band_gap_with_spin_orbit_eV": 0.0, "states_at_fermi_level_with_spin_orbit_per_eV_per_atom": 0.56, "dimensions_of_bonding": 3, "is_polar": false, "nearest_neighbours_Å": {"Zr–O": 2.25, "Zr–Pb": 3.08}, "neighbours": {"Zr1": "1 O at 2.43 Å, 4 Pb at 3.08 Å and 8 Zr (4 at 3.24 and 4 at 3.31 Å)", "Zr2": "1 O at 2.25 Å, 8 Zr at 3.02 to 3.31 Å and 4 Pb (2 at 3.10 and 2 at 3.45 Å)", "Pb": "12 Zr (4 at 3.08, 4 at 3.10 and 4 at 3.45 Å)", "O": "6 Zr (4 at 2.25 and 2 at 2.43 Å) [OZr₆ octahedron]"}, "lowest_mixture_of_other_formulas": [{"formula": "Zr5Pb3", "space_group": "P6_3/mcm", "share_of_atoms": 0.593, "formation_energy_eV_per_atom": -0.376, "structure_is_from": "the Materials Project"}, {"formula": "Zr3O", "space_group": "R-3c", "share_of_atoms": 0.296, "formation_energy_eV_per_atom": -1.52, "structure_is_from": "the Materials Project"}, {"formula": "Zr2O", "space_group": "P-31m", "share_of_atoms": 0.111, "formation_energy_eV_per_atom": -1.985, "structure_is_from": "OQMD"}], "energy_above_that_mixture_meV_per_atom": 124}, "notes_on_the_results": {"notes": ["DFT reaches this structure both by itself and after a learned potential has taken the relaxation's first steps. No distortion of lower symmetry was looked for, except any that an order of spins or orbitals brings, so the crystal may be unstable against one.", "No lower state came from starting with parallel spins."]}, "run_times": {"relaxation_and_ground_state": ["The learned potential PET-MAD, first guess at the structure, which DFT may not use (18 atoms): 15 s on 4 vCPUs (AMD EPYC).", "r²SCAN single point, 6 runs (18 atoms): from 10 s (96 k-points, light settings) to 32 s (96 k-points, spin-polarised, light settings) on 4 vCPUs (Intel Xeon), summing to 2.2 min.", "r²SCAN relaxation, 2 runs (18 atoms): 10 s (100 k-points, 6 steps) and 12 s (96 k-points, 8 steps) on 16 vCPUs (AMD EPYC).", "r²SCAN relaxation (18 atoms, 36 k-points, 4 steps): 10 s on 4 vCPUs (AMD EPYC 9R45).", "r²SCAN single point with band energies (18 atoms, 128 k-points, bands at 72 k-points): 16 s on 16 vCPUs (AMD EPYC).", "r²SCAN single point with density of states (18 atoms, 75 k-points, 600-point k-mesh for the density of states): 29 s on 4 vCPUs (AMD EPYC).", "r²SCAN+SOC single point with density of states (18 atoms, 75 k-points, 600-point k-mesh for the density of states): 50 s on 16 vCPUs (AMD EPYC).", "Together these used 36 vCPU-minutes."]}}